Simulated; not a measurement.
{"what": "The least recoil energy that knocks MoCl off a surface, as in sputtering and in the ion step of plasma atomic layer etching", "surface": "a monolayer of MoS₂, then modified (added Cl: 4 in the cell, or 2.9 per nm²)", "kick": "It's given to the group MoCl, led by its Mo, with ligands that it shared with its neighbours, along the outward normal. All its atoms get the same velocity, whereas a real collision usually hits one. Of a recoil of the Mo alone, only 73% would be the motion of the group as a whole, so its threshold could be quite different.", "series": "Other records change the material, its ending, the modifier, its coverage, the kicked atoms or the angle.", "method": "Born–Oppenheimer molecular dynamics in plane-wave PAW DFT, with r²SCAN in VASP, a cutoff of 400 eV and no dipole correction. It has Γ alone, Gaussian smearing of 0.08 eV, whose free energy it follows, and the PAW files Cl, Mo and S.", "search": "The kicked atoms are given one common velocity, and the rest start still, at 0 K. Velocity Verlet moves them on VASP's forces, with no thermostat and a time step that keeps each move under about 0.1 Å. As bonds stretch, the electrons are solved again from spin-polarised starts, and a lower state is taken. A trial near the threshold then goes back to about where that state became the lower. The energy that it still gains is added to the outward motion of the kicked atoms and their ligands. A trial ends once the leading atom has turned back, or has come clear, with whatever it carries, by 2.5 Å more than the covalent radii's sum and at least 4 Å, or by 0.8 Å less once it's over the whole slab and pulled by under 0.2 eV/Å. One that does neither in 1.6 ps or 700 steps, or that nears the slab's next image, counts as not leaving. One that is clear counts as leaving if it has energy to spare. That is its kinetic energy along the normal, less the binding that remains and the numerical drift of the total energy, of which a hot molecule, or one with atoms that weren't kicked, is charged only its rise's share. The binding comes from the slab and the fragment calculated apart, each neutral and as it stands. Kicks are tried until one that takes it off and one that doesn't lie within 6%. That assumes that a stronger kick never does less, which can fail where the atom runs into others or can take them with it. Where that seemed likely, a weaker kick was tried too.", "limits": "This is one site and one direction, and counts only the first flight. What leaves is taken to be neutral, and the electrons stay in their lowest state that was found. Their total spin is free to change, which a real flight may be too quick for, and would then cost more. There are no vibrations, which would spread the threshold, and no spin–orbit coupling, which would lower it for a heavy open-shell atom. It isn't the ion energy at which sputtering begins, since an ion passes on only part of its energy, and that has to be turned outwards.", "check_against_measurements": "Three thresholds in r²SCAN were checked against electron-beam damage. A threshold's largest part is the energy to free an atom, which was checked by 24 elements' cohesive energies, without zero-point or spin–orbit terms. In r²SCAN those are a mean of 0.36 eV (6%) off, and the differences between elements 0.51 eV (25%), of which 94% have the right sign. The three thresholds meet the marks that were set beforehand, and those differences miss theirs, of 20%. Neither check has a surface of this sort, so it's unchecked.", "slab": "Mo₁₆Cl₄S₃₂, over 140 Å². The sheet has the bulk crystal's lattice, and hangs free. The modified layer is the lowest, in r²SCAN+rVV10 in our DFT code, of those that learned potentials proposed after 8,009 trial structures. A plasma leaves a layer that is less ordered, and often thicker. Its lattice is r²SCAN+rVV10's, from our DFT code. Its free atoms were relaxed in r²SCAN in VASP, to a largest force of 0.04 eV/Å.", "threshold_in_r²SCAN": {"eV": 15.7, "between_eV": [15.47, 15.96], "found": "as the middle of those two kicks, to within 1.6%", "the_Mo_leaves_just_above_it_as": "Mo₂Cl₄S₂"}, "the_kicked_atoms": {"about": "In r²SCAN, before the kick. Bonds are judged by distance, up to 1.25 times the covalent radii's sum, but none is counted between a compound's cations, and only one for an H on a non-metal. Bader's charges scatter by about 0.1 e between like atoms.", "kicked_mass_Da": 131.4, "depth_of_the_Mo_under_the_highest_atom_Å": 6.03, "bonds_to_the_rest_Å": {"Mo–S": [2.33, 2.38, 2.39, 2.4, 2.43], "Cl–Mo": [2.46]}, "bonds_within_the_group_Å": {"Mo–Cl": [2.47]}, "in_the_way": "Going straight, a kicked Mo would pass 1.83 Å from S 35. They're 2.39 Å apart at rest, and their covalent radii sum to 2.59. So it probably has to squeeze past, and the threshold may not be a measure of its bonds alone.", "Bader_charges_e": {"the_kicked_Mo": 1.21, "the_whole_group": 0.74, "mean_of_the_atoms_that_hold_it": {"Mo": 1.21, "S": -0.54}}, "the_slab's_gap_on_these_k_points_eV": 0.3, "the_slab's_moment_μB": 2.0}, "frozen_removal_energy": {"about": "The energy to take the kicked atoms far away with every atom frozen, theirs and the slab's, as single points on the r²SCAN structure. The slab and the free atoms are each neutral, and each the lowest that a few starting spins led to. The other methods start from r²SCAN's electronic states, and only rVV10 has long-range dispersion. Nothing relaxes, so it's more than a desorption energy.", "eV": {"r²SCAN": 10.84, "r²SCAN+rVV10": 11.37, "PBEsol": 12.31, "RPBE": 9.6, "HSE06": 10.73}, "the_methods": "agree that it costs energy", "spread_eV": 2.71, "spread_%_of_r²SCAN's": 25.0, "moments_in_r²SCAN_μB": {"free MoCl": 5, "the slab that is left": 2.98}}, "trials_in_r²SCAN": [{"kick_eV": 13.15, "outcome": "the Mo turned back", "after_fs": 346, "steps_calculated": 127, "highest_rise_of_the_group's_centre_Å": 4.05, "gained_by_changes_of_spin_state_eV": 0.04, "drift_of_the_total_energy_%_of_the_kick": -0.8}, {"kick_eV": 15.47, "outcome": "the Mo turned back", "after_fs": 358, "steps_calculated": 143, "highest_rise_of_the_group's_centre_Å": 4.49, "gained_by_changes_of_spin_state_eV": 0.06, "drift_of_the_total_energy_%_of_the_kick": -0.3}, {"kick_eV": 15.96, "outcome": "Mo₂Cl₄S₂ leaves", "after_fs": 666, "steps_calculated": 218, "highest_rise_of_the_group's_centre_Å": 6.58, "kinetic_energy_along_the_normal_eV": 1.54, "binding_that_remains_eV": 0.07, "spare_eV": 1.47, "gained_by_changes_of_spin_state_eV": 0.38, "drift_of_the_total_energy_%_of_the_kick": 0.0}, {"kick_eV": 16.46, "outcome": "MoCl₂S leaves", "after_fs": 735, "steps_calculated": 245, "highest_rise_of_the_group's_centre_Å": 8.68, "kinetic_energy_along_the_normal_eV": 0.66, "binding_that_remains_eV": 0.03, "spare_eV": 0.59, "gained_by_changes_of_spin_state_eV": 0.08, "drift_of_the_total_energy_%_of_the_kick": 0.6}, {"kick_eV": 17.37, "outcome": "MoClS leaves", "after_fs": 486, "steps_calculated": 171, "highest_rise_of_the_group's_centre_Å": 7.97, "kinetic_energy_along_the_normal_eV": 1.07, "binding_that_remains_eV": 0.03, "spare_eV": 1.04, "gained_by_changes_of_spin_state_eV": 0.07, "drift_of_the_total_energy_%_of_the_kick": 0.0}, {"kick_eV": 18.33, "outcome": "MoCl leaves", "after_fs": 336, "steps_calculated": 120, "highest_rise_of_the_group's_centre_Å": 7.37, "kinetic_energy_along_the_normal_eV": 1.17, "binding_that_remains_eV": 0.2, "spare_eV": 0.97, "gained_by_changes_of_spin_state_eV": 0.05, "drift_of_the_total_energy_%_of_the_kick": 0.0}, {"kick_eV": 19.34, "outcome": "MoCl leaves", "after_fs": 289, "steps_calculated": 114, "highest_rise_of_the_group's_centre_Å": 7.39, "kinetic_energy_along_the_normal_eV": 1.92, "binding_that_remains_eV": 0.11, "spare_eV": 1.77, "gained_by_changes_of_spin_state_eV": 0.05, "drift_of_the_total_energy_%_of_the_kick": 0.3}], "tests_of_the_method": {"The frozen removal energy in r²SCAN on a shifted 2×2 mesh": {"eV": 10.73, "difference_eV": -0.1, "difference_%": -1.0}}, "structure": {"about": "In Å, with atoms counted from 0.", "cell": [[12.693, 0.0, 0.0], [-6.346, 10.992, 0.0], [0.0, 0.0, 21.6]], "symbols": ["S", "S", "S", "S", "S", "S", "S", "S", "S", "S", "S", "S", "S", "S", "S", "S", "Mo", "Mo", "Mo", "Mo", "Mo", "Mo", "Mo", "Mo", "Mo", "Mo", "Mo", "Mo", "Mo", "Mo", "Mo", "Mo", "S", "S", "S", "S", "S", "S", "S", "S", "S", "S", "S", "S", "S", "S", "S", "S", "Cl", "Cl", "Cl", "Cl"], "positions": [[1.584, 0.859, 1.973], [0.036, 3.719, 1.954], [-1.584, 6.421, 1.985], [-3.18, 9.144, 1.999], [4.748, 0.898, 1.965], [3.178, 3.67, 1.998], [1.622, 6.427, 2.037], [-0.014, 9.131, 1.991], [7.918, 0.87, 1.926], [6.336, 3.673, 1.981], [4.76, 6.462, 2.069], [3.182, 9.158, 2.138], [11.129, 1.013, 1.929], [9.502, 3.719, 1.929], [7.903, 6.419, 2.02], [6.266, 9.184, 2.225], [0.012, 1.88, 3.467], [-1.584, 4.576, 3.519], [-3.167, 7.312, 3.562], [-4.723, 10.026, 3.578], [3.17, 1.814, 3.534], [1.59, 4.575, 3.566], [-0.006, 7.311, 3.565], [-1.588, 10.066, 3.543], [6.345, 1.814, 3.511], [4.764, 4.571, 3.567], [3.157, 7.31, 3.667], [1.561, 10.046, 3.543], [9.495, 1.863, 3.42], [7.937, 4.565, 3.543], [6.374, 7.294, 3.627], [3.473, 9.93, 7.55], [1.557, 0.914, 5.071], [-0.021, 3.636, 5.089], [-1.59, 6.378, 5.114], [-3.124, 9.142, 5.121], [4.767, 0.911, 5.086], [3.176, 3.631, 5.109], [1.546, 6.369, 5.16], [-0.021, 9.148, 5.102], [7.965, 0.925, 5.034], [6.359, 3.625, 5.095], [4.776, 6.36, 5.164], [3.098, 9.131, 5.239], [11.089, 0.651, 4.738], [9.539, 3.61, 5.06], [7.976, 6.35, 5.135], [4.648, 11.792, 6.813], [1.273, 10.017, 8.053], [4.056, 10.853, 9.613], [6.507, 9.07, 5.322], [4.563, 8.013, 8.039]], "held_atoms": [], "kicked_atoms": [19, 50], "direction_of_the_kick": [0, 0, 1], "moves_of_over_0.2_Å_by_the_end_of_the_trial_at_15.96_eV": {"S 0": [-0.12, 0.18, 0.95], "S 1": [-0.17, 0.11, 0.99], "S 2": [-0.19, 0.05, 1.01], "S 3": [-0.54, 0.26, 1.46], "S 4": [-0.12, 0.14, 1.1], "S 5": [-0.2, 0.0, 0.98], "S 6": [-0.21, 0.04, 0.95], "S 7": [-0.33, 0.12, 1.03], "S 8": [-0.06, 0.15, 1.05], "S 9": [-0.18, 0.12, 1.01], "S 10": [-0.19, 0.1, 0.88], "S 11": [-0.41, -0.04, 0.68], "S 12": [-0.09, -0.38, 1.13], "S 13": [-0.04, -0.09, 1.1], "S 14": [-0.05, 0.01, 1.07], "S 15": [0.76, 2.04, 10.66], "Mo 16": [-0.05, 0.05, 0.93], "Mo 17": [-0.1, 0.02, 1.06], "Mo 18": [-0.15, 0.03, 1.12], "Mo 19": [-0.78, 0.2, 7.4], "Mo 20": [-0.13, 0.04, 1.08], "Mo 21": [-0.17, 0.05, 1.01], "Mo 22": [-0.18, 0.08, 0.94], "Mo 23": [-0.21, 0.1, 1.1], "Mo 24": [-0.1, 0.17, 1.04], "Mo 25": [-0.25, 0.15, 0.97], "Mo 26": [-0.18, 0.09, 0.87], "Mo 27": [-0.14, 0.06, 0.95], "Mo 28": [-0.11, -0.03, 1.09], "Mo 29": [-0.15, 0.01, 1.06], "Mo 30": [-0.21, -0.13, 0.97], "Mo 31": [1.71, -1.29, 3.42], "S 32": [-0.14, -0.04, 0.88], "S 33": [-0.1, -0.01, 1.1], "S 34": [-0.1, 0.08, 1.04], "S 35": [-0.17, -0.08, 1.09], "S 36": [-0.08, 0.09, 1.05], "S 37": [-0.15, 0.11, 1.0], "S 38": [-0.1, 0.14, 0.94], "S 39": [-0.11, 0.05, 0.99], "S 40": [-0.12, 0.04, 1.06], "S 41": [-0.24, 0.14, 0.99], "S 42": [-0.23, 0.18, 1.01], "S 43": [0.09, 0.11, 0.65], "S 44": [-0.05, -0.33, 0.56], "S 45": [-0.1, -0.05, 1.06], "S 46": [-0.16, 0.01, 1.02], "S 47": [2.8, -3.83, 4.26], "Cl 48": [4.05, 0.65, 1.57], "Cl 49": [0.23, -1.57, 3.48], "Cl 50": [1.24, 3.29, 4.38], "Cl 51": [-1.26, -0.76, 2.54]}}, "run_times": ["r²SCAN relaxation in VASP (52 atoms): 2,679 s on 16 vCPUs (Intel Xeon).", "single point in VASP (r²SCAN), 9 runs (44 to 52 atoms): 274 to 1,097 s each on 16 vCPUs (AMD EPYC, Intel Xeon).", "single points of a free atom or molecule in VASP, in several spin states (r²SCAN), 6 runs (2 to 8 atoms): 202 to 379 s each on 16 vCPUs (AMD EPYC, Intel Xeon).", "a leg of a r²SCAN trajectory in VASP, 37 runs (52 atoms): 1,170 to 10,083 s each on 16 vCPUs (AMD EPYC, Intel Xeon).", "single points in VASP (r²SCAN, r²SCAN+rVV10, PBEsol, RPBE), 2 runs (50 to 52 atoms): 339 to 376 s each on 16 vCPUs (AMD EPYC).", "single points of a free atom or molecule in VASP, in several spin states (r²SCAN, r²SCAN+rVV10, PBEsol, RPBE) (2 atoms): 343 s on 16 vCPUs (AMD EPYC).", "r²SCAN single point in VASP, with Bader's charges by critic2 (52 atoms): 205 s on 16 vCPUs (AMD EPYC).", "single points in VASP (r²SCAN, HSE06), 2 runs (50 to 52 atoms): 682 to 1,191 s each on 16 vCPUs (AMD EPYC).", "single points of a free atom or molecule in VASP, in several spin states (r²SCAN, HSE06) (2 atoms): 333 s on 16 vCPUs (AMD EPYC)."]}